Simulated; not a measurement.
{"formula": "Ba3SrCa2S6", "space_group": "C2/m", "property": "band gap under pressure", "method": {"name": "r²SCAN+rVV10, from cells of slightly less and more volume with the shape and atoms relaxed, at 0 K", "program": "dft", "known_error": "In our tests of r²SCAN on nine mostly stiff crystals without moments, the gap's dE/d ln V was on average 1.0 eV from the measured one and its dE/dP 7 meV per GPa, though a soft crystal's error per GPa can be many times that."}, "notes": ["The remaining notes are on the crystal's structure and ground state.", "The gap in r²SCAN+rVV10 is typically 20 to 30% too narrow, by our tests."], "values": {"gap_slope_with_pressure_meV_per_GPa": -39.5, "gap_slope_with_log_volume_eV": 2.06, "least_direct_gap_slope_with_log_volume_eV": 2.15, "hydrostatic_bulk_modulus_GPa": 52.1}, "structure": {"cell": {"a": 7.446, "b": 12.893, "c": 7.492, "beta": 109.36}, "sites": [["Ba", "2a", 0, 0, 0], ["Ba", "4g", 0, 0.3343, 0], ["Sr", "2d", 0, 0.5, 0.5], ["Ca", "4h", 0, 0.167, 0.5], ["S", "4i", 0.2341, 0, 0.726], ["S", "8j", 0.2463, 0.3293, 0.727]], "relaxed_in": "r²SCAN+rVV10", "starting_structure": "a calculated one from the Alexandria database"}, "ground_state": {"method": "r²SCAN+rVV10", "program": "dft", "energy_above_hull_meV_per_atom": 43, "band_gap_eV": 2.47, "magnetic_order": "none"}, "notes_on_the_results": {"notes": ["With 2% less and more volume (steps of 0.02 in ln V), and the shape and atoms relaxed, the pressure changes by +1.09 and −1.00 GPa, which is a bulk modulus of 52.1 GPa. Each 1% of volume changes a by 0.35%, b by 0.35% and c by 0.30%, and the angles too.", "The r²SCAN+rVV10 gap changes by −42 meV when squeezed and by +40 meV when stretched, so dE/d ln V is 2.06 eV and dE/dP is −39.5 meV per GPa.", "The least direct gap changes by −45 meV when squeezed and by +41 meV when stretched, so its dE/d ln V is 2.15 eV and its dE/dP is −41.2 meV per GPa."]}, "run_times": {"this_property": ["r²SCAN+rVV10 relaxation in a fixed cell, 7 runs (12 atoms, 5×5×5 k-mesh): from 9 s to 16 s (both of those: 3 steps) on 16 vCPUs (AMD EPYC), summing to 92 s.", "r²SCAN+rVV10 single point with band energies, 3 runs (12 atoms, 3×3×3 k-mesh, bands at 57 k-points): 8 to 11 s each on 16 vCPUs (AMD EPYC), summing to 29 s.", "Together these used 32 vCPU-minutes."]}}